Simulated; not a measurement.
{"formula": "TiMnAl", "space_group": "Amm2", "property": "magnetic moments under pressure", "method": {"name": "r²SCAN, from cells of slightly less and more volume with the shape and atoms relaxed, at 0 K", "program": "dft", "known_error": "In our tests of r²SCAN on three strongly magnetic metals, the net moment's fall with pressure was within 12% of the measured one in two of them, but three times too small in YFe₂, and in 29 crystals whose d ln m/d ln V was 1 or more, another meta-GGA found no magnetic order in half, and typically differed by a factor of two in the rest."}, "notes": ["r²SCAN can give V, Cr or Mn moments that are too large, or that the real metal lacks, and may then make it far too soft. In one test, on ten metals in which a third or more of the atoms were of those elements and had at least 1 μB, three bulk moduli were 24 to 43% below the measured ones, and the rest within 18%.", "The remaining notes are on the crystal's structure and ground state.", "r²SCAN can give a metal moments that are too large, or that the real one lacks, and can choose the wrong order.", "r²SCAN's large moments on Mn made several metals' volumes over 5% too large in our tests."], "caution": "The crystal's structure or ground state is in some doubt; see the notes after the results.", "values": {"log_moment_slope_with_log_volume": 1.86, "hydrostatic_bulk_modulus_GPa": 96.7}, "structure": {"cell": {"a": 8.218, "b": 5.045, "c": 8.785}, "sites": [["Ti", "4c", 0.1797, 0, 0], ["Ti", "4c", 0.3098, 0, 0.3364], ["Mn", "2a", 0, 0, 0.4971], ["Mn", "2b", 0.5, 0, 0.8383], ["Mn", "4d", 0, 0.2356, 0.2546], ["Al", "4c", 0.2435, 0, 0.6739], ["Al", "4e", 0.5, 0.244, 0.0824]], "relaxed_in": "r²SCAN", "starting_structure": "a calculated one from the Materials Project"}, "ground_state": {"method": "r²SCAN", "program": "dft", "energy_above_hull_meV_per_atom": 56, "magnetic_order": "ferrimagnetic", "kind_of_order_is_decided_in_this_method": false}, "notes_on_the_results": {"notes": ["With 2% less and more volume (steps of 0.02 in ln V), and the shape and atoms relaxed, in the same magnetic order, the pressure changes by +2.01 and −1.86 GPa, which is a bulk modulus of 96.7 GPa. Each 1% of volume changes a by 0.33%, b by 0.33% and c by 0.34%.", "The integral of the spin density's size, which is 1.42 μB per atom, changes by −3.84% when squeezed and by +3.62% when stretched, so d ln m/d ln V is 1.86. The net moment changes by +0.010 and −0.007 μB per formula unit.", "The remaining notes are on the crystal's structure and ground state.", "The magnetic order is undecided, since the lowest states are too close to rank with confidence.", "In its magnetic order, a distortion strains the crystal by up to 1.0% and shifts atoms by up to 0.03 Å, which is averaged out in the structure that is given."]}, "run_times": {"this_property": ["r²SCAN relaxation in a fixed cell, 7 runs (12 atoms, 480 k-points, spin-polarised): from 74 s (1 step) to 2.9 min (4 steps) on 16 vCPUs (Intel Xeon), summing to 16 min."]}}